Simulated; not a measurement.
{"formula": "C14H10O5", "space_group": "C2/c", "property": "refractive index and optical absorption", "method": {"name": "r²SCAN+rVV10 by independent particles, moved to HSE06's gap, without excitons, local fields, phonons or spin–orbit coupling", "program": "dft", "known_error": "In our tests on three crystals of molecules or rare-gas atoms the refractive index was 6 to 9% too high, partly because their relaxed cells are denser than the measured ones."}, "notes": ["Local fields, which are strong in a molecule or a molecular ion, would lower the index most along its bonds, and can halve the birefringence, though they hardly changed a carbonate's.", "The onsets rest on HSE06's gap, which is too narrow in such crystals, and leave out excitons, which lower a real edge and so take back much of that error, or reverse it. In our two tests, that gap lay 0.3 and 0.4 eV above the measured edge of absorption.", "Coordinates of k are in the reciprocal axes of the conventional cell.", "The remaining notes are on the crystal's structure and ground state.", "In a crystal of molecules, the gap in r²SCAN+rVV10 was typically 35 to 45% narrower than by G₀W₀ in our tests."], "values": {"refractive_index_at_long_wavelengths": 1.79, "electronic_permittivity": 3.22, "refractive_index_at_589_nm": 1.85, "refractive_index_at_589_nm_by_polarisation": {"at 47° from a": 1.63, "along b": 1.89, "at 33° from c": 2.02}, "birefringence_at_long_wavelengths": 0.347, "birefringence_at_589_nm": 0.396, "abbe_number": 17, "onset_of_direct_absorption_at_1_per_μm_eV": 3.96, "onset_above_band_gap_eV": 0.07, "onset_of_direct_absorption_at_10_per_μm_eV": 3.97, "direct_absorption_at_589_nm_per_μm": 0, "efficiency_of_an_ideal_solar_cell_0.5_μm_thick_by_direct_absorption_percent": 0.0}, "structure": {"cell": {"a": 13.093, "b": 6.597, "c": 13.33, "beta": 104.22}, "sites": [["C", "8f", 0.0536, 0.2417, 0.0695], ["C", "8f", 0.067, 0.4752, 0.704], ["C", "8f", 0.0962, 0.4342, 0.1195], ["C", "8f", 0.1122, 0.2917, 0.7442], ["C", "8f", 0.1724, 0.4687, 0.5789], ["C", "8f", 0.184, 0.1958, 0.6995], ["C", "8f", 0.2159, 0.2853, 0.6176], ["H", "8f", 0.0451, 0.0275, 0.4391], ["H", "8f", 0.091, 0.2255, 0.8106], ["H", "8f", 0.1967, 0.456, 0.0163], ["H", "8f", 0.2164, 0.0512, 0.73], ["H", "8f", 0.2244, 0.2862, 0.4137], ["O", "4e", 0, 0.4232, 0.25], ["O", "8f", 0.0212, 0.1545, 0.3968], ["O", "8f", 0.0882, 0.8296, 0.4984]], "relaxed_in": "r²SCAN+rVV10", "starting_structure": "a measured one from the Crystallography Open Database"}, "ground_state": {"method": "r²SCAN+rVV10", "program": "dft", "energy_above_hull_meV_per_atom": 220, "magnetic_order": "none"}, "notes_on_the_results": {"notes": ["Every transition is moved up by 0.77 eV, which makes the least direct gap 3.96 eV, as in HSE06. The band gap in HSE06 is 3.89 eV, and without phonons nothing is absorbed between the two.", "The transition across r²SCAN+rVV10's least direct gap, at the zone-boundary point k = (0.5, 0.5, 0), is weak: its Kane energy 2|p|²/m is 0.75 eV, as a mean over polarisations. The first transition at that point whose mean Kane energy is 1 eV or more lies 1.13 eV higher. But absorption is strong just above that gap, so the transition across the least direct gap doesn't describe the edge.", "The polarisations' onsets lie close together: their spread, from where one reaches 1 per μm to where all do, is 0.03 eV.", "Up to 11 eV, the mean ε₂, smoothed by 0.1 eV, has 6 peaks, of which the lowest in energy and the most prominent are 3.2 at 4.1 eV, 4.1 at 5.0 eV, 3.5 at 6.2 eV and 1.4 at 9.1 eV.", "The remaining notes are on the crystal's structure and ground state.", "Its volume ends 8% smaller than in the measured structure from which it began. The calculation leaves out thermal and zero-point expansion."]}, "run_times": {"this_property": ["HSE06 single point with band energies (58 atoms, 15 k-points, bands at 6 k-points): 20 s on 16 vCPUs (AMD EPYC).", "r²SCAN+rVV10 single point with independent-particle optics (58 atoms, 48 k-points, 24-point k-mesh for the optics, 233 bands, k·p interpolation between the k-points): 24 s on 16 vCPUs (AMD EPYC).", "r²SCAN+rVV10 single point with independent-particle optics (58 atoms, 48 k-points, 1 k-point for the optics, 81 empty bands): 29 s on 16 vCPUs (Intel Xeon).", "Together these used 19 vCPU-minutes."]}}